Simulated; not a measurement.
{"formula": "CaRu6P4", "space_group": "P-6m2", "property": "electric field gradients and quadrupole couplings", "method": {"name": "r²SCAN", "program": "dft", "known_error": "In our tests on 74 crystals, 83 quadrupole couplings of various elements lay typically 10% from the measured ones, and within 25% four times in five, though small ones can be far off."}, "notes": ["The gradients are for atoms at rest. Vzz is the tensor's principal value of largest size. A coupling is the size of eQVzz/h, for the isotope's tabulated quadrupole moment Q (Stone, IAEA, INDC(NDS)-0833, 2021). A site's number counts its element's sites in the structure's order."], "structure": {"cell": {"a": 6.951, "c": 3.659}, "sites": [["Ca", "1a", 0, 0, 0], ["Ru", "3j", 0.5369, 0.4631, 0], ["Ru", "3k", 0.2006, 0.7994, 0.5], ["P", "1c", "1/3", "2/3", 0], ["P", "3k", 0.812, 0.188, 0.5]], "relaxed_in": "r²SCAN", "starting_structure": "a calculated one, made by putting other elements into a structure from the Materials Project or the Crystallography Open Database and relaxing it with the learned potential PET-OMat"}, "values": {"sites": {"Ca": {"Vzz_1e21_V_per_m2": -1.14, "asymmetry": 0.0, "Vzz_axis": "along c", "isotope": "43Ca", "quadrupole_coupling_size_MHz": 1.13, "highest_NQR_line_MHz": 0.241}, "Ru1": {"Vzz_1e21_V_per_m2": -7.14, "asymmetry": 0.42, "isotope": "101Ru", "quadrupole_coupling_size_MHz": 79.4, "highest_NQR_line_MHz": 23.1}, "Ru2": {"Vzz_1e21_V_per_m2": -4.64, "asymmetry": 0.04, "isotope": "101Ru", "quadrupole_coupling_size_MHz": 51.6, "highest_NQR_line_MHz": 15.5}, "P1": {"Vzz_1e21_V_per_m2": 0.54, "asymmetry": 0.0}, "P2": {"Vzz_1e21_V_per_m2": -2.12, "asymmetry": 0.54}}}, "ground_state": {"method": "r²SCAN", "program": "dft", "energy_above_hull_meV_per_atom": 22, "magnetic_order": "none"}, "notes_on_the_results": {"notes": ["At Ru1, Ru2, P1 and P2, a coarser mesh of k-points may change the gradient by up to a quarter, or by 0.04 × 10²¹ V/m² where it is small."]}, "run_times": {"this_property": ["r²SCAN single point with electric field gradients, 2 runs (11 atoms): 25 s (686 k-points) and 33 s (1,377 k-points) on 4 vCPUs (AMD EPYC)."]}}